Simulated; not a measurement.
{"formula": "BaNbAsO6", "space_group": "P312", "property": "effective masses", "method": {"name": "r²SCAN without spin–orbit coupling or phonons, as the bare bands' conductivity masses, averaged over each edge's carriers at 300 K", "program": "The DFT code and BoltzTraP2 26.3.1", "known_error": "In our tests against HSE06 with spin–orbit coupling, r²SCAN's mean masses were 8% off for the electrons of 12 semiconductors and 13% off for the holes of nine, which were mostly too light."}, "notes": ["A carrier's mass is the harmonic mean over directions.", "The distance to the next band is the least at one k-point, among the states within 0.1 eV of the edge.", "The remaining notes are on the crystal's structure and ground state.", "The gap in r²SCAN is typically 20 to 30% too narrow, by our tests."], "values": {"electron_mass_mₑ": 0.81, "electron_masses_by_direction_mₑ": {"in the ab plane": 0.6, "along c": 2.9}, "electron_density_of_states_mass_mₑ": 0.95, "effective_density_of_conduction_states_at_300_K_per_cm3": 2.3e+19, "conduction_bottom_at": "Γ", "distance_to_the_next_conduction_band_eV": 1.79, "hole_mass_mₑ": 2.0, "hole_masses_by_direction_mₑ": {"in the ab plane": 2.5, "along c": 1.4}, "hole_density_of_states_mass_mₑ": 1.8, "effective_density_of_valence_states_at_300_K_per_cm3": 6.3e+19, "valence_top_at": "Γ", "distance_to_the_next_valence_band_eV": 0.23}, "structure": {"cell": {"a": 5.168, "c": 5.723}, "sites": [["Ba", "1a", 0, 0, 0], ["Nb", "1d", "1/3", "2/3", 0.5], ["As", "1f", "2/3", "1/3", 0.5], ["O", "6l", 0.4022, 0.021, 0.3136]], "relaxed_in": "r²SCAN", "starting_structure": "a calculated one from the Alexandria database"}, "ground_state": {"method": "r²SCAN", "program": "dft", "energy_above_hull_meV_per_atom": 74, "magnetic_order": "none"}, "notes_on_the_results": {"notes": ["The remaining notes are on the crystal's structure and ground state.", "The crystal lies 74 meV per atom above another structure of this formula, one built by analogy with a form of BaVAsO₆, in space group P2_1/c."]}, "run_times": {"this_property": ["r²SCAN single point with band energies, 3 runs (9 atoms, 81 k-points): from 13 s (bands at 75 k-points) to 18 s (bands at 110 k-points) on 4 vCPUs (AMD EPYC), summing to 45 s.", "r²SCAN single point with band energies, 2 runs (9 atoms, 81 k-points, bands at 320 k-points): 9 to 10 s each on 16 vCPUs (AMD EPYC).", "BoltzTraP2, band interpolation and Boltzmann transport (9 atoms, 4 bands, 212 irreducible k-points): 4 s on 4 vCPUs (AMD EPYC).", "Together these used 8.3 vCPU-minutes."]}}